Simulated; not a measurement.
{"material": "an amorphous solid of 80.0% TeO₂, 20.0% WO₃ by moles", "nominal_atomic_percent": {"O": 68.75, "Te": 25.0, "W": 6.25}, "how_its_cells_were_made": "The learned potential PET-MAD-S 1.6 cooled 6 melts of about 100 atoms (starting temperature 2700 to 3100 K) at 59 to 68 K/ps, with its pressure corrected to DFT's, to 45% of their starting temperature, and then to 300 K in a few ps. VASP, in r²SCAN+rVV10 without spin, then relaxed each glass's atoms and volume at 0 K. Springs kept the hot anions from pairing. So fast a quench leaves more disorder than a real glass has, and the composition may really crystallise or unmix.", "cell": "Number 4 of 6. One cell's values scatter about the glass's.", "atoms_in_the_cell": {"O": 68, "Te": 25, "W": 6}, "structure": {"method": "A learned potential's quench, last relaxed in r²SCAN+rVV10 by our DFT code.", "cubic_cell_side_angstrom": 11.467, "positions_angstrom": {"O": [[4.18, 9.79, 7.93], [5.98, 10.93, 6.17], [11.38, 3.08, 1.36], [9.64, 2.23, 6.57], [0.29, 3.38, 7.61], [0.92, 11.28, 0.14], [5.62, 3.82, 9.38], [10.14, 0.31, 8.39], [4.89, 10.42, 0.61], [2.14, 9.37, 3.99], [3.85, 1.58, 7.82], [9.13, 7.3, 10.16], [2.43, 9.09, 0.92], [2.51, 8.21, 9.88], [10.66, 9.63, 4.75], [1.98, 2.26, 5.99], [3.49, 11.33, 9.9], [6.34, 1.87, 0.01], [9.42, 7.52, 5.98], [6.16, 8.12, 6.68], [8.7, 5.0, 5.93], [1.92, 6.92, 2.44], [7.48, 6.17, 1.13], [4.18, 6.93, 0.58], [5.41, 5.52, 6.3], [4.03, 3.92, 2.98], [8.95, 4.14, 2.1], [6.26, 10.96, 9.76], [7.66, 9.17, 4.46], [9.81, 1.8, 3.38], [6.22, 2.07, 2.79], [0.57, 3.88, 10.22], [0.45, 11.37, 2.95], [3.27, 2.94, 10.39], [1.96, 2.12, 3.05], [6.59, 3.08, 5.7], [2.77, 4.75, 5.23], [10.02, 5.95, 3.77], [4.87, 6.41, 8.81], [10.09, 5.22, 8.8], [4.28, 1.24, 4.85], [8.99, 11.36, 5.24], [0.06, 0.81, 5.32], [1.19, 6.27, 8.56], [5.85, 4.25, 1.01], [9.4, 3.84, 10.99], [7.62, 9.04, 0.18], [0.64, 7.12, 4.92], [11.06, 8.14, 8.73], [10.17, 10.06, 10.78], [8.92, 7.95, 2.46], [8.63, 9.81, 7.21], [0.98, 10.31, 9.03], [5.46, 10.71, 3.36], [3.06, 11.4, 2.28], [3.23, 4.25, 7.83], [9.42, 10.74, 2.49], [3.28, 7.39, 6.69], [6.14, 8.03, 2.33], [7.14, 5.44, 3.64], [11.27, 3.8, 4.88], [6.75, 8.1, 9.29], [1.26, 1.3, 9.27], [10.38, 6.18, 1.03], [2.27, 4.11, 1.01], [7.81, 1.87, 9.05], [10.61, 1.56, 10.69], [4.33, 6.97, 4.12]], "Te": [[3.74, 2.89, 6.44], [2.37, 7.25, 0.44], [3.97, 9.7, 2.14], [8.41, 9.04, 9.93], [0.78, 8.23, 3.38], [2.43, 0.18, 8.3], [1.56, 8.13, 8.26], [9.61, 2.65, 1.05], [6.02, 0.7, 4.43], [2.06, 0.35, 3.87], [10.96, 6.56, 9.82], [6.0, 1.74, 9.62], [3.92, 4.65, 9.55], [10.35, 3.3, 9.38], [5.81, 6.01, 2.17], [10.48, 5.94, 5.62], [4.84, 9.44, 6.22], [7.87, 3.84, 4.65], [8.66, 0.73, 7.41], [4.78, 9.87, 10.13], [7.58, 9.26, 2.15], [2.16, 4.04, 2.98], [5.04, 2.62, 1.44], [1.56, 2.65, 11.36], [6.49, 6.7, 7.98]], "W": [[10.22, 0.16, 3.79], [11.36, 11.3, 10.25], [3.9, 6.14, 5.59], [9.08, 6.03, 2.11], [9.04, 9.3, 5.56], [0.03, 2.54, 6.08]]}}, "density": {"method": "The volume that VASP's r²SCAN+rVV10 gave after the learned potential's quench.", "known_error": "It was 4% from the measured density (root mean square) in 45 oxide glasses and dense films.", "g_per_cm3": 5.93}, "thermal_conductivity": {"method": "Calculated by the harmonic theory of Allen and Feldman, in r²SCAN+rVV10 without spin, by our plane-wave PAW DFT code. That relaxed the cell's atoms again at its volume, to 0.003 eV/Å, and found its force constants by perturbation theory, at 500 eV and Γ. They were interpolated to 4×4×4 wavevectors, with the long-ranged forces of the Born charges. A mode's diffusivity sums its couplings to the others by the heat flux, and we gave that sum's delta function a Gaussian's standard deviation of 0.93 meV, which is four spacings of the lower half of the modes. The modes have Bose–Einstein statistics, and the structure is frozen at every temperature. Anharmonicity, the long free paths of sound waves, any electrons' heat and a film's interfaces are left out.", "known_error": "It usually reads low, and it failed its check on films. For about 55 bulk oxide glasses at room temperature, it gave a median 0.8 of the measured value, and 0.65 to 1.1 for eight in ten. About a quarter of those were measured as diffusivities, which we multiplied by our own heat capacities. For 19 oxide and nitride films the median was 0.8 too, but that range was 0.5 to 1.6, and it predicted the changes between one laboratory's films no better than assuming none. In–Zn and In–Ga–Zn oxides read 0.45 to 0.75, and no oxide of Hf or Zr could be checked. Other temperatures are nearly unchecked, and the cold values can be much lower still, as Si₃N₄'s was at 100 K.", "cautions": ["Some of these results are doubtful; see the notes after them."], "at_300_k_w_per_m_k": 0.549, "along_x_y_and_z_at_300_k_w_per_m_k": [0.483, 0.624, 0.541], "by_temperature_w_per_m_k": {"100 K": 0.324, "150 K": 0.411, "200 K": 0.472, "250 K": 0.516, "300 K": 0.549, "400 K": 0.592, "500 K": 0.617, "600 K": 0.633}, "notes_on_the_results": {"cautions": ["In this cell, some interpolated modes away from Γ are imaginary, and are left out."]}}, "dielectric_response": {"method": "Perturbation theory in r²SCAN+rVV10 by our DFT code, on a shifted 2×2×2 mesh, with the ions' part from the harmonic modes at Γ. One soft mode can dominate that part in a cell.", "known_error": "These weren't themselves checked against measurements. In 356 oxide cells both constants were a median 2% above those of a method in VASP, whose static constant erred by about 25% against measured oxides. That one was 1.6 to 1.8 times too high for five of nine films with much La or Zr, and only 0.4 to 0.6 of the four highest measured constants, those of Nb₂O₅, SrTa₂O₆, LaLuO₃ and a bismuth borate.", "electronic_dielectric_constant": 4.68, "static_dielectric_constant": 31.7, "mean_born_charges_e": {"O": -2.24, "Te": 4.76, "W": 5.58}}, "run_times": ["r²SCAN+rVV10 relaxation, perturbation theory with a field and Allen–Feldman sums in our DFT code (99 atoms): 722 s on 16 vCPUs (AMD EPYC)."]}